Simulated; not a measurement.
{"formula": "W2Cr3Fe", "space_group": "R-3m", "property": "magnetic moments under pressure", "method": {"name": "r²SCAN, from cells of slightly less and more volume with the shape and atoms relaxed, at 0 K", "program": "dft", "known_error": "In our tests of r²SCAN on three strongly magnetic metals, the net moment's fall with pressure was within 12% of the measured one in two of them, but three times too small in YFe₂, and in 29 crystals whose d ln m/d ln V was 1 or more, another meta-GGA found no magnetic order in half, and typically differed by a factor of two in the rest."}, "notes": ["The values leave out spin–orbit coupling.", "The remaining notes are on the crystal's structure and ground state.", "r²SCAN puts the magnetic metals Cr, Fe and Co too low in energy beside many of their compounds, so one that has been made can seem unstable, most of all where that element is among its competing phases.", "r²SCAN can give a metal moments that are too large, or that the real one lacks, and can choose the wrong order."], "values": {"log_moment_slope_with_log_volume": 1.49, "hydrostatic_bulk_modulus_GPa": 274}, "structure": {"cell": {"a": 4.711, "c": 12.024}, "sites": [["W", "6c", 0, 0, 0.376], ["Cr", "9d", 0.5, 0, 0.5], ["Fe", "3a", 0, 0, 0]], "relaxed_in": "r²SCAN", "starting_structure": "a calculated one from the Alexandria database"}, "ground_state": {"method": "r²SCAN", "program": "dft", "energy_above_hull_meV_per_atom": 228, "magnetic_order": "ferromagnetic"}, "notes_on_the_results": {"notes": ["With 2% less and more volume (steps of 0.02 in ln V), and the shape and atoms relaxed, in the same magnetic order, the pressure changes by +5.72 and −5.26 GPa, which is a bulk modulus of 274 GPa. Each 1% of volume changes a by 0.33% and c by 0.34%.", "The integral of the spin density's size, which is 0.63 μB per atom, changes by −3.07% when squeezed and by +2.89% when stretched, so d ln m/d ln V is 1.49. The net moment changes by −0.084 and +0.078 μB per formula unit."]}, "run_times": {"this_property": ["r²SCAN relaxation in a fixed cell, 5 runs (6 atoms, 11×11×11 k-mesh, spin-polarised): from 9 s (2 steps) to 19 s (3 steps) on 16 vCPUs, summing to 59 s."]}}